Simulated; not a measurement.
{"formula": "PuMoB4", "space_group": "Pbam", "property": "a calculation that gave no result", "of": {"calculation": "a slab", "settings": {"faces": 3, "most_electrons": 2100, "hybrid_electrons": 1200, "states": true, "thickness": 12, "hybrid": false}, "face": "(2 1 1)"}, "method": {"name": "a slab, for the crystal as relaxed in r²SCAN", "program": "dft"}, "notes": ["The remaining notes are on the crystal's structure and ground state.", "A partly filled 5f shell has several states in r²SCAN, and a calculation can end in one that is up to 0.1 eV per atom above the lowest, with another gap and another ranking of the magnetic orders. In our tests, r²SCAN's volumes for metals with moments on plutonium ran from 6% too small to 10% too large.", "The ground state's moments on plutonium are the spins alone, without the orbital moments that spin–orbit coupling brings. The real moments on plutonium, and their order, may be quite different, and in many such metals they vanish.", "DFT can miss strong correlation in the 5f bands of plutonium, so the real states at the Fermi level may be quite different.", "r²SCAN can give a metal moments that are too large, or that the real one lacks, and can choose the wrong order."], "structure": {"cell": {"a": 6.042, "b": 11.661, "c": 3.646}, "sites": [["Pu", "4g", 0.1223, 0.1509, 0], ["Mo", "4g", 0.1311, 0.4158, 0], ["B", "4h", 0.025, 0.6924, 0.5], ["B", "4h", 0.114, 0.5474, 0.5], ["B", "4h", 0.1343, 0.9687, 0.5], ["B", "4h", 0.2137, 0.814, 0.5]], "relaxed_in": "r²SCAN", "starting_structure": "a calculated one from the Materials Project"}, "ground_state": {"method": "r²SCAN", "program": "dft", "energy_above_hull_meV_per_atom": 4, "magnetic_order": "antiferromagnetic"}, "notes_on_the_results": {"notes": ["The slab of (2 1 1) gave no values. A run needed more time or memory than it was given."]}, "run_times": {"this_calculation": ["The learned potential PET-OMat, first guess at the structure, which DFT may not use (24 atoms): 10 s on 4 vCPUs (AMD EPYC).", "The learned potential PET-OMat, screening and relaxations of candidate slabs, 4 runs: from 43 s (at most 96 atoms, 1 face) to 5.1 min (at most 96 atoms, 12 faces) on 16 vCPUs (AMD EPYC), summing to 8.8 min.", "r²SCAN relaxation in a fixed cell, with its SCF unconverged, 4 runs (spin-polarised, cell with vacuum): from 19 min (48 atoms, 40 k-points) to 3.2 h (120 atoms, 12 k-points) on 16 vCPUs (AMD EPYC), summing to 5.8 h.", "r²SCAN relaxation in a fixed cell, out of memory (120 atoms, 12 k-points, spin-polarised, cell with vacuum): 5 s on 32 vCPUs (AMD EPYC).", "r²SCAN relaxation in a fixed cell (24 atoms, 60 k-points, spin-polarised, cell with vacuum, 6 steps): 7.5 min on 16 vCPUs (AMD EPYC).", "r²SCAN relaxation in a fixed cell, 2 runs (48 atoms, 40 k-points, spin-polarised, cell with vacuum): 36 min (5 steps) and 55 min (6 steps) on 32 vCPUs (AMD EPYC).", "r²SCAN single point, 3 runs (24 atoms, spin-polarised): from 6.9 min (810 k-points) to 11 min (135 k-points, cell with vacuum) on 16 vCPUs (AMD EPYC), summing to 26 min.", "r²SCAN single point, 2 runs (48 atoms, 75 k-points, spin-polarised, cell with vacuum): 27 to 40 min each on 32 vCPUs.", "r²SCAN single point, with its SCF unconverged (48 atoms, 75 k-points, spin-polarised, cell with vacuum): 27 min on 16 vCPUs (AMD EPYC).", "Together these used 195 vCPU-hours."]}}